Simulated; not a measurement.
{"formula": "ScRh2Sn", "space_group": "Fm-3m", "property": "magnetic ground state among collinear orders", "method": {"name": "r²SCAN", "program": "dft", "known_error": "On metals with no moment on V to Ni or in an f shell in our tests, it told rightly whether a magnet has a net moment or is an antiferromagnet in 4 of 7, gave moments to 7 of 18 that have no magnetic order, and made weak magnets' moments several times too large. Its competing phases and elements may have used any of our builds. Put on one zero, their energies agreed within 0.13 meV per atom in nine of ten, but about one magnetic run in fifty ended in another state."}, "notes": ["The moments are spins alone, and a site's is that within a sphere whose radius is about 0.4 of its atom's shortest bond.", "The values with spin–orbit coupling rest on a further run, with no atom moved and the spins started along c. All the others leave it out.", "The polarisation is averaged over about 0.1 eV.", "The magnetic orders were compared without spin–orbit coupling, which is strong on Rh, and can change which is lowest."], "caution": "Some of these results are doubtful; see the notes after them.", "structure": {"cell": {"a": 6.407}, "sites": [["Sc", "4a", 0, 0, 0], ["Rh", "8c", 0.25, 0.25, 0.25], ["Sn", "4b", 0.5, 0.5, 0.5]], "relaxed_in": "r²SCAN", "starting_structure": "a calculated one from the Open Quantum Materials Database"}, "values": {"magnetic_order": "ferromagnetic", "kind_of_order_is_decided_in_this_method": true, "net_moment_μB_per_formula_unit": 0.72, "magnetisation_T": 0.13, "site_moments_μB": {"Rh": 0.35}, "spin_polarisation_at_fermi_level_percent": 21, "with_spin_orbit": {"sizes_of_spin_moments_μB": {"Rh": 0.36}, "net_spin_moment_μB_per_formula_unit": 0.74}, "without_it_on_the_same_k_points": {"sizes_of_spin_moments_μB": {"Rh": 0.37}, "net_spin_moment_μB_per_formula_unit": 0.75}, "list_of_orders": [{"order": "parallel spins", "energy_meV_per_magnetic_atom": 0}, {"order": "no moments", "energy_meV_per_magnetic_atom": 13.0}]}, "ground_state": {"method": "r²SCAN", "program": "dft", "energy_above_hull_meV_per_atom": 20}, "notes_on_the_results": {"notes": ["By their coarse meshes of k-points, the list's energies can be several meV off.", "The crystal lies 20 meV per atom above another structure of this formula, one from OQMD in space group I4/mmm.", "DFT often gives a metal weak moments that the real one lacks, so this one's may not be real.", "This is the lowest state found from seven collinear starts. The list's distances and energies, per Rh, are from rougher runs with fewer k-points, on the structure relaxed from parallel spins. With the two compared states relaxed and with the full k-points, the best other state lies 11.8 meV per Rh higher."]}}